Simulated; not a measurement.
{"formula": "PbFeIn2O6", "space_group": "R3", "property": "band gap", "method": {"name": "HSE06, without phonons or spin–orbit coupling", "program": "dft", "known_error": "In our tests HSE06 left no gap in two magnets that are measured to have one of about 1 eV or more."}, "notes": ["The calculation keeps the crystal's symmetry, so it could miss a gap that needs orbitals or charges to order, or atoms to pair.", "The remaining notes are on the crystal's structure and ground state.", "r²SCAN+U can choose the wrong magnetic order, or give one to a crystal that really has none."], "caution": "The crystal's structure or ground state is in some doubt; see the notes after the results.", "values": {"band_gap_eV": 0.0, "sizes_of_the_largest_moments_within_atomic_spheres_μB": {"Fe": 4.0, "Pb": 0.12}}, "structure": {"cell": {"a": 5.507, "c": 14.641}, "sites": [["Pb", "3a", 0, 0, 0], ["Fe", "3a", 0, 0, 0.4856], ["In", "3a", 0, 0, 0.2726], ["In", "3a", 0, 0, 0.7827], ["O", "9b", 0.0232, 0.2893, 0.3862], ["O", "9b", 0.0242, 0.6833, 0.5446]], "relaxed_in": "r²SCAN+U (U = 2.5 eV on Fe)", "starting_structure": "a calculated one from the Alexandria database"}, "ground_state": {"method": "r²SCAN+U", "program": "dft", "energy_above_hull_meV_per_atom": 104, "band_gap_eV": 0.0, "band_gap_with_spin_orbit_eV": 0.0, "magnetic_order": "ferromagnetic"}, "notes_on_the_results": {"notes": ["It isn't counted as a half-metal in HSE06: the minority spin has a gap of 2.32 eV, but the Fermi level lies at or beyond its lower edge.", "The remaining notes are on the crystal's structure and ground state.", "The crystal comes out as a metal with its U, which suits insulators: a U favours moments, and an order of charges or orbitals that would open a gap can be missed."]}, "run_times": {"this_property": ["HSE06 single point with band energies, 2 runs (10 atoms, 5×5×5 k-mesh, bands at 3 k-points, spin-polarised): 91 s to 2.7 min each on 16 vCPUs (Intel Xeon).", "PBEsol+U single point, 2 runs (10 atoms, 25 k-points, spin-polarised): 7 s each on 4 vCPUs (Intel Xeon).", "PBEsol+U search for the lowest filling of the orbitals (10 atoms, 25 k-points, spin-polarised, light settings): 7 s on 4 vCPUs (Intel Xeon).", "Together these used 69 vCPU-minutes."]}}